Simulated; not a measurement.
{"title": "A matched pair for the selective deposition of Mo: MoO₂Cl₂, with AcOH as the inhibitor, on Mo(110) and on SiO₂", "precursor": "MoO₂Cl₂ [dichlorodioxomolybdenum]", "inhibitor": "AcOH [acetic acid]", "co-reactant": "H₂ [hydrogen]", "series": ["Selective deposition: each precursor, after AcOH [acetic acid], on two surfaces. The first is bare Mo(110), and the second is amorphous SiO₂ with 4.1 OH per nm²", "Selective deposition: MoO₂Cl₂ [dichlorodioxomolybdenum], after each inhibitor, on two surfaces. The first is bare Mo(110), and the second is amorphous SiO₂ with 4.1 OH per nm²", "Selective deposition: MoO₂Cl₂ [dichlorodioxomolybdenum], after AcOH [acetic acid], on two surfaces. The first is bare Mo(110), and the second is each member in turn"], "method": "Plane-wave PAW DFT, on periodic slabs. Learned potentials quenched any glass and proposed the poses and paths, and r²SCAN+rVV10 refined the lowest, so it gives the structures, bond lengths and charges. The other functionals' energies are single points on those structures, with hybrids only where the slab has a gap. A lower pose or path may exist, and only a few sorts of first reaction were searched. On a layer those were up to three sorts at what is left of the surface, and one attack on the inhibitor.", "known_errors": "Such calculations failed our test of whether they predict a measured selectivity. A kinetic rule, which we fixed beforehand, turned their energies into a call of growth on one surface, on the other, or with no selectivity. It was right for 22 of 50 published cases (44%), where always saying “no selectivity” is right for 25. Of the 25 selective cases it got 6 and had 3 backwards, and it called 9 of the other 25 selective. Where all the functionals agreed it was right for 19 of 38. On 24 further cases it got 11, as does that same guess. This tests the slabs, the energies and that rule together, and says nothing of any one energy's accuracy. The simpler comparisons of rates that are given here weren't tested themselves, and neither they nor the methods' agreement should be read as a forecast of whether or where a film grows. Each surface is one small, ideal patch, which is taken to stay as it is. A rate is that of the most reactive site that was found, however scarce, so a face with few such sites can seem as reactive as one with many. Steps, grain boundaries, dirt, later reactions, the precursor's decomposition in the gas and the growth of nuclei are left out, so a ratio of first steps' rates isn't a film's selectivity. This method's transition states missed our check against measurements: r²SCAN+rVV10 put 18 of 19, mostly of small molecules on silicon and metals, lower against the gas than experiments do, and was off by 0.38 eV on average (76% of their mean size, or 3.7 decades in a rate at 250 °C), and rev-vdW-DF2 by 0.30 eV (59%). A second check judged r²SCAN+rVV10's mean errors by pass marks that we fixed beforehand. Its measurements are mostly of small molecules, and its desorptions mostly of weakly bound ones, near 200 K. The 55 free-energy barriers to desorption from metals were 22% off, mostly too high, which passes, but is no better than guessing one value for all (rev-vdW-DF2 was 30% off, mostly too low, and misses). Without Au and Ag r²SCAN+rVV10's error is 32%, which would miss. The 31 on bare oxides and graphite were 18% off, which passes (rev-vdW-DF2 was 29% off, and misses). The 20 prefactors of desorption were 1.5 decades off, mostly too high, which only just passes, but is no better than guessing one value for all. The 16 free-energy barriers to a first reaction on metals were 26% off, mostly too low, which misses (rev-vdW-DF2 was 26% off, mostly too low, and misses). The 14 free-energy barriers to a layer's decomposition on metals were 51% off, mostly too high, which misses, and is no better than guessing one value for all (rev-vdW-DF2 was 50% off, and misses). The worst was four times too high, in a perfect layer that left its fragments no free site, and 3 more layers gave no value. The 10 chances that a precursor reacts at a collision were 4.2 decades off, too high in 8, which misses, and is no better than guessing one value for all (rev-vdW-DF2 was 4.0 decades off, too high in 8, and misses). About half of those references are our estimates from the dose that saturates a face, whereas the calculation is for its best site. The 12 chances that H₂ or CH₄ reacts at a collision with a metal were 1.6 decades off, too high in 12, which passes (rev-vdW-DF2 was 1.0 decades off, too high in 10, and passes). The 43 full layers' densities were 27% off, which misses. On metals the outcome was right for 42 of 43 molecules that react on heating, and 18 of 27 that leave whole, which misses. Another 5 of its slowest cases hadn't ended. No rate was checked for a precursor of Mo, Ru or Hf, on a native oxide, or for any precursor on a layer. The SiO₂ slab isn't in its lowest form. The values here count from the slab as it was prepared, unless they say otherwise.", "definitions": "Energies are electronic ones, in eV, with no zero-point term. A binding energy, a top and a reaction energy count from the surface and the molecule apart, and are negative where they lie lower. A reaction's top is its highest saddle, or what stands in for one, and its products may lie higher still. Its barrier is that top above the whole molecule's bound state, as it's given. No barrier was searched between that state and the gas or a path's start, so the desorption barrier is taken as the binding's size. A reaction's values are those of the site where its path was followed, and its product may lie lower at another. A table of the fastest reaction's rates takes each method's own fastest at each temperature. But on a layer each reaction's way in from the gas was followed too, and gives the top where it's the harder step. A layer's loss counts from the intact layer, with any co-reactant apart. It's that of one of the better-held molecules, so a weaker one may go sooner, and the last ones later. A method that has no value for it is given r²SCAN+rVV10's in the fates. Those and the uptakes are a freshly dosed layer's, before any co-reactant. A star marks what is bound to the surface, and ·H a molecule or ligand that has taken up a hydrogen.", "rates": {"about": "Rates are by transition-state theory, from each named method's energies on r²SCAN+rVV10's structures, with a value for each temperature. The spread is the range of the methods' logarithms. rev-vdW-DF2 and optB88-vdW are close kin, so their agreement shows little. Gases are ideal, with their translation, rigid rotation, symmetry number and spin. Calculated vibrations are r²SCAN+rVV10's harmonic ones, of the whole molecule and of the surface's light atoms that it engages. A small imaginary one counts as real, and any under 50 cm⁻¹ is raised to that. Vibrations from the clean face are r²SCAN+rVV10's harmonic ones for the same sort of state without the inhibitor, so they leave out any entropy that crowding takes. Estimated vibrations come from a rule of ours, which turns a gas's rigid motions into soft vibrations and is fitted to calculated ones, so their prefactors are only typical ones. On 919 calculated states, most of them outside that fit, it misses the free energy's thermal part by 12% on average (about 13-fold in a rate at 280 °C), and by far more with bulky ligands, so it's shifted to match a like calculated state where there is one. Every site is taken to cover 0.2 nm², to match the calculated one, to ignore its neighbours and to trap each molecule that strikes it while it's empty. Desorption follows from that by detailed balance. “At once” marks a constant over kT/h, about 10¹³ s⁻¹, where this theory fails and no spread is given. A reaction's rate is how fast an unreacted site is converted for good, if that were its only reaction. A product can fall back until its by-product leaves, or until a further step uses it up, which is assumed to take a second. Only the time that a site spends unreacted is counted, so a rate can exceed that step's. A reaction with no barrier, whose product lies below the bound molecule, is taken straight from the gas, with no wait as that molecule, so its rate is an upper limit. A layer's group that leaves as a molecule counts as lost only once it's in the gas. An H atom that splits off an arriving molecule on a metal is assumed not to return. The rate includes the wait for a molecule, so it can't exceed the collisions, and methods that all reach that limit may still differ on the barrier. Tunnelling, other conformers and a weakly bound molecule's free gliding are left out, so the spread isn't the whole error. These are single steps on an ideal face, and not rates of growth.", "celsius": [250, 400, 550], "pressures_Pa": {"precursor": 10, "inhibitor": 100, "co-reactant": 100}}, "surfaces": {"Mo(110)": {"is": "bare Mo(110)", "work_function_eV": {"r²SCAN+rVV10": 4.74}}, "SiO₂": {"is": "amorphous SiO₂ with 4.1 OH per nm²", "note": "This is one patch of 1.5 nm² of one glass, whose sites differ from each other and from other patches'. It has strained small rings, and hollows about 5 Å deep.", "slab's_band_edges_from_the_vacuum_eV": {"r²SCAN+rVV10": {"highest_filled": -8.15, "lowest_empty": -1.93}, "HSE06-D3(BJ)": {"highest_filled": -9.09, "lowest_empty": -1.75}}}}, "precursor_on_the_clean_surfaces": {"Mo(110)": {"cell": "1.12 nm², 64 atoms before the gas, 3×3 k-points and 540 eV", "doubts": ["Some of these results are doubtful; see the notes after them."], "whole_molecule": {"held_by": "4 bonds between its Mo and the face's Mo, 4 bonds between its O and the face's Mo and 5 bonds between its Cl and the face's Mo", "shortest_distances_Å": {"its Mo to the face's Mo": 2.39, "its O to the face's Mo": 1.91, "its Cl to the face's Mo": 2.51}, "its_most_stretched_bond": "Mo–Cl, by 27%", "bader_charge_of_the_bound_molecule_e": -2.42, "binding_energy_eV": {"r²SCAN+rVV10": -5.06, "rev-vdW-DF2": -4.54, "optB88-vdW": -4.52, "spread": "0.54 eV (11%)"}, "vibrations": "calculated", "desorption": {"log10_prefactor_per_second_at_400_C": 17.6, "log10_rate_constant_per_second": {"r²SCAN+rVV10": [-30.1, -19.5, -12.7], "rev-vdW-DF2": [-25.1, -15.5, -9.5], "optB88-vdW": [-24.9, -15.4, -9.4], "spread": [5.2, 4.1, 3.3]}}}, "fastest_reaction_by_r²SCAN+rVV10_at_400_C": {"equation": "MoO₂Cl₂ → MoO₂Cl* + Cl*", "doubts": ["Some of these results are doubtful; see the notes after them."], "sort": "scission of its Mo–Cl bond", "bader_charge_of_the_gas's_atoms_at_its_end_e": -2.71, "reaction_energy_eV": {"r²SCAN+rVV10": -5.98, "rev-vdW-DF2": -5.35, "optB88-vdW": -5.3, "spread": "0.68 eV (11%)"}, "vibrations": "calculated", "notes_on_the_results": {"doubts": ["No barrier was found on the path to its product, so its rate is an upper limit.", "Its reaction energy is that of a lower form of the product, to which no way was calculated."]}}, "log10_rate_of_the_fastest_reaction_per_site_per_second": {"r²SCAN+rVV10": [4.2, 4.2, 4.1], "rev-vdW-DF2": [4.2, 4.2, 4.1], "optB88-vdW": [4.2, 4.2, 4.1], "spread": [0.0, 0.0, 0.0]}, "other_reactions": [{"equation": "MoO₂Cl₂ → MoOCl* + O* + Cl*, in which further bonds part too", "doubts": ["Some of these results are doubtful; see the notes after them."], "r²SCAN+rVV10": {"top_eV": -5.16, "reaction_energy_eV": -6.15}, "notes_on_the_results": {"doubts": ["Another proposed path, which might be lower, came to nothing in DFT.", "One of its bonds parts where no saddle was located, so its saddle is that of another stage.", "Bonds other than its own changed too, and the energies include that."]}}], "notes_on_the_results": {"doubts": ["The bound molecule has a bond far longer than in the gas (Mo–Cl, by 27%), so it's only loosely called whole.", "The single point of the bound molecule has a force of 0.18 eV/Å, where the run that made its structure had 0.02. That run had no spin, and the single point has moments."]}}, "SiO₂": "It isn't given here."}, "inhibitor_on_the_clean_surfaces": {"Mo(110)": {"cell": "1.12 nm², 64 atoms before the gas, 3×3 k-points and 540 eV", "doubts": ["Some of these results are doubtful; see the notes after them."], "whole_molecule": {"held_by": "1 bond between its C and the face's Mo and 4 bonds between its O and the face's Mo", "shortest_distances_Å": {"its C to the face's Mo": 2.16, "its O to the face's Mo": 2.13}, "its_most_stretched_bond": "C–O, by 20%", "bader_charge_of_the_bound_molecule_e": -1.01, "binding_energy_eV": {"r²SCAN+rVV10": -1.94, "rev-vdW-DF2": -1.69, "optB88-vdW": -1.72, "spread": "0.25 eV (13%)"}, "vibrations": "calculated", "desorption": {"log10_prefactor_per_second_at_400_C": 18.4, "log10_rate_constant_per_second": {"r²SCAN+rVV10": [0.3, 4.4, 6.9], "rev-vdW-DF2": [2.8, 6.3, 8.5], "optB88-vdW": [2.5, 6.1, 8.3], "spread": [2.5, 1.9, 1.6]}}}, "fastest_reaction_by_r²SCAN+rVV10_at_400_C": {"equation": "AcOH → C₂H₃O* + O* + H*, in which further bonds part too", "sort": "scission of its O–H bond", "lengths_at_its_top_Å": {"O–H, parting": 1.26}, "bader_charge_of_the_gas's_atoms_at_its_end_e": -2.68, "barrier_eV": {"r²SCAN+rVV10": 0.53, "rev-vdW-DF2": 0.48, "optB88-vdW": 0.53, "spread": "0.05 eV (9%)"}, "top_eV": {"r²SCAN+rVV10": -1.41, "rev-vdW-DF2": -1.21, "optB88-vdW": -1.19, "spread": "0.22 eV (16%)"}, "reaction_energy_eV": {"r²SCAN+rVV10": -4.46, "rev-vdW-DF2": -4.04, "optB88-vdW": -4.04, "spread": "0.42 eV (9%)"}, "vibrations": "calculated", "log10_prefactor_per_second_at_400_C": 13.2, "notes_on_the_results": {"doubts": ["Bonds other than its own changed too, and the energies include that."]}}, "log10_rate_of_the_fastest_reaction_per_site_per_second": {"r²SCAN+rVV10": [5.5, 5.4, 5.4], "rev-vdW-DF2": [5.5, 5.4, 5.4], "optB88-vdW": [5.5, 5.4, 5.4], "spread": [0.0, 0.0, 0.0]}, "other_reactions": [{"equation": "AcOH → C₂H₃O₂* + H*, by C–H scission", "doubts": ["Some of these results are doubtful; see the notes after them."], "r²SCAN+rVV10": {"top_eV": -1.24, "reaction_energy_eV": -2.2}, "notes_on_the_results": {"doubts": ["Its reaction energy is that of a lower form of the product, to which no way was calculated."]}}], "notes_on_the_results": {"doubts": ["The bound molecule has a bond far longer than in the gas (C–O, by 20%), so it's only loosely called whole."]}}, "SiO₂": {"cell": "1.45 nm², 101 atoms before the gas, 1×1 k-points and 540 eV", "whole_molecule": {"held_by": "2 hydrogen bonds between its O and the face's H and 1 hydrogen bond between its H and the face's O", "shortest_distances_Å": {"its O to the face's H": 1.74, "its H to the face's O": 1.82}, "bader_charge_of_the_bound_molecule_e": 0.03, "binding_energy_eV": {"r²SCAN+rVV10": -1.1, "rev-vdW-DF2": -1.05, "optB88-vdW": -1.18, "HSE06-D3(BJ)": -1.12, "ωB97M-V": -1.06, "spread": "0.13 eV (12%)"}, "vibrations": "calculated", "desorption": {"log10_prefactor_per_second_at_400_C": 17.6, "log10_rate_constant_per_second": {"r²SCAN+rVV10": [8.2, 10.3, 11.6], "rev-vdW-DF2": [8.7, 10.7, 11.9], "optB88-vdW": [7.4, 9.7, 11.1], "HSE06-D3(BJ)": [8.0, 10.2, 11.5], "ωB97M-V": [8.6, 10.6, 11.8], "spread": [1.3, 1.0, 0.8]}}}, "fastest_reaction_by_r²SCAN+rVV10_at_400_C": {"equation": "OH* + AcOH → OAc* + H₂O", "sort": "condensation of its O–H with the face's O–H group", "lengths_at_its_top_Å": {"O–H, parting": 1.17, "Si–O, parting": 1.78, "H–O, forming": 1.22, "Si–O, forming": 1.84}, "barrier_eV": {"r²SCAN+rVV10": 1.08, "rev-vdW-DF2": 1.09, "optB88-vdW": 1.15, "HSE06-D3(BJ)": 1.16, "ωB97M-V": 1.15, "spread": "0.08 eV (7%)"}, "top_eV": {"r²SCAN+rVV10": -0.02, "rev-vdW-DF2": 0.04, "optB88-vdW": -0.04, "HSE06-D3(BJ)": 0.04, "ωB97M-V": 0.09, "spread": "0.13 eV"}, "reaction_energy_with_the_by_product_in_the_gas_eV": {"r²SCAN+rVV10": 0.02, "rev-vdW-DF2": 0.08, "optB88-vdW": -0.01, "HSE06-D3(BJ)": 0.03, "ωB97M-V": -0.02, "spread": "0.10 eV"}, "the_same_with_the_product_settled_to_a_lower_form_which_the_rates_do_not_use_eV": {"r²SCAN+rVV10": -0.14, "rev-vdW-DF2": -0.14, "optB88-vdW": -0.2, "HSE06-D3(BJ)": -0.17, "ωB97M-V": -0.16, "spread": "0.06 eV (43%)"}, "desorption_barrier_of_the_by_product_eV": {"r²SCAN+rVV10": 0.55, "rev-vdW-DF2": 0.53, "optB88-vdW": 0.59, "HSE06-D3(BJ)": 0.54, "ωB97M-V": 0.48, "spread": "0.11 eV (20%)"}, "vibrations": "calculated", "log10_prefactor_per_second_at_400_C": 12.3}, "log10_rate_of_the_fastest_reaction_per_site_per_second": {"r²SCAN+rVV10": [0.0, 0.0, 0.0], "rev-vdW-DF2": [-0.6, -0.5, -0.4], "optB88-vdW": [0.1, 0.1, 0.0], "HSE06-D3(BJ)": [-0.6, -0.5, -0.4], "ωB97M-V": [-1.1, -0.9, -0.7], "spread": [1.2, 1.0, 0.7]}, "other_reactions": [{"equation": "AcOH → OAc* + H*, by O–H scission, opening one of the face's Si–O bonds", "doubts": ["Its top is the highest structure on the lowest way through all that DFT's search calculated, and may be no true saddle.", "Some of these results are doubtful; see the notes after them."], "r²SCAN+rVV10": {"top_eV": -0.06, "reaction_energy_eV": -0.92}, "notes_on_the_results": {"doubts": ["At 400 °C its product mostly falls back.", "Its top has no imaginary vibration among the atoms that were moved, so it's very flat, or needs more of the face to move."]}}]}}, "inhibitor_layers": {"Mo(110)": {"form": "a layer of C₂H₃O and O from AcOH, held by C–Mo and O–Mo bonds (AcOH → C₂H₃O* + O* + ½ H₂)", "doubts": ["Some of these results are doubtful; see the notes after them."], "molecules_in_the_cell": 6, "molecules_per_nm2": 3.9, "height_Å": 3.7, "bonds_to_the_face_of_its_largest_fragment": {"C–Mo": {"for_each_molecule": 2.8, "mean_Å": 2.27}, "O–Mo": {"for_each_molecule": 2.7, "mean_Å": 2.21}}, "share_of_the_face_hidden_from_above": 0.85, "widest_opening_from_above_Å": 1.7, "widest_opening_with_one_missing_Å": 2.7, "energy_of_adding_the_first_eV": {"r²SCAN+rVV10": -3.98, "rev-vdW-DF2": -3.7, "optB88-vdW": -3.73, "spread": "0.28 eV (7%)"}, "loss_by_heat": {"equation": "C₂H₃O* → CH₃* + CO*", "doubts": ["An acid's layer on a metal may also decompose by C–O or C–H scission, which wasn't searched, and so may go far sooner than this.", "Some of these results are doubtful; see the notes after them."], "vibrations": "calculated and estimated", "notes_on_the_results": {"doubts": ["By r²SCAN+rVV10 at 400 °C its product mostly falls back, so its rate of crossing is an upper limit on its decomposing by this path.", "In C₂H₃O* → CH₃* + CO* nothing was followed to the gas. Its products lie where the path ended, which may be far above their lowest places. So the molecule may decompose nearly as fast as it crosses that top."]}}, "loss_by_H₂": {"equation": "C₂H₃O* + H₂ → C₂H₄O + H*", "doubts": ["Some of these results are doubtful; see the notes after them."], "vibrations": "calculated", "notes_on_the_results": {"doubts": ["The layer is crowded, in that its weakest molecule gains 1.1 eV less than a lone one in r²SCAN+rVV10. Any one molecule's loss can relieve that, so a fast loss may only thin the layer."]}}, "notes_on_the_results": {"doubts": ["A lone molecule's first product reacted further as DFT relaxed it, and the layer is of what it became. In a crowded layer that might not happen."]}}, "SiO₂": {"form": "a layer of C₂H₃O₂ from AcOH, held by O–Si bonds, in place of some of the face's OH (AcOH + OH* → C₂H₃O₂* + H₂O)", "molecules_in_the_cell": 5, "molecules_per_nm2": 3.4, "height_Å": 2.2, "bonds_to_the_face": {"O–Si": {"for_each_molecule": 1.0, "mean_Å": 1.65}}, "hydrogen_bonds": {"the face's O–H to its O": {"for_each_molecule": 0.2, "mean_Å": 1.73}}, "share_of_the_face_hidden_from_above": 0.6, "widest_opening_from_above_Å": 4.5, "widest_opening_with_one_missing_Å": 7.0, "face's_protons_left_in_the_cell": {"O–H": 1}, "energy_of_adding_the_first_eV": {"r²SCAN+rVV10": -0.14, "rev-vdW-DF2": -0.14, "optB88-vdW": -0.2, "HSE06-D3(BJ)": -0.17, "ωB97M-V": -0.16, "spread": "0.06 eV (43%)"}, "loss_by_heat": {"equation": "C₂H₃O₂* + H* → AcOH", "doubts": ["Some of these results are doubtful; see the notes after them."], "reaction_energy_with_the_by_product_in_the_gas_eV": {"r²SCAN+rVV10": 1.58, "rev-vdW-DF2": 1.35, "optB88-vdW": 1.54, "HSE06-D3(BJ)": 1.57, "ωB97M-V": 1.6, "spread": "0.25 eV (16%)"}, "vibrations": "calculated", "notes_on_the_results": {"doubts": ["The step C₂H₃O₂* + H* → AcOH uses up a cell's 1 remaining acidic H, so by itself it can take at most 1 of its 5 molecules, and only thins the layer.", "The layer is crowded, in that its weakest molecule gains 0.3 eV less than a lone one in r²SCAN+rVV10. Any one molecule's loss can relieve that, so a fast loss may only thin the layer."]}}, "loss_by_H₂": {"equation": "C₂H₃O₂* + H₂ → AcOH + H*", "doubts": ["Some of these results are doubtful; see the notes after them."], "vibrations": "calculated", "notes_on_the_results": {"doubts": ["The layer is crowded, in that its weakest molecule gains 0.3 eV less than a lone one in r²SCAN+rVV10. Any one molecule's loss can relieve that, so a fast loss may only thin the layer."]}}}}, "precursor_on_a_full_layer": {"Mo(110)": {"note": "These take the layer as given, though r²SCAN+rVV10 doesn't show it to stay at 250 or 400 or 550 °C.", "cell": "1.54 nm², with 130 atoms in the slab and its layer, 2×2 k-points and a cutoff of 540 eV", "whole_molecule": {"held_by": "bonding of its Mo to the face's Mo, bonding of its O to the face's Mo and bonding of its Mo to an inhibitor's O", "shortest_distances_Å": {"its O to the face's Mo": 2.07, "its Mo to the face's Mo": 2.7}, "height_of_its_Mo_above_the_undisturbed_layer's_highest_heavy_atom_Å": -0.4, "bader_charge_of_the_bound_molecule_e": -0.82, "binding_energy_eV": {"r²SCAN+rVV10": -2.13, "rev-vdW-DF2": -1.71, "optB88-vdW": -1.89, "spread": "0.42 eV (20%)"}, "vibrations": "estimated", "desorption": {"log10_prefactor_per_second_at_400_C": 18.2, "log10_rate_constant_per_second": {"r²SCAN+rVV10": [-1.3, 3.0, 5.8], "rev-vdW-DF2": [2.8, 6.3, 8.4], "optB88-vdW": [1.0, 4.9, 7.3], "spread": [4.1, 3.3, 2.6]}}}, "fastest_reaction_by_r²SCAN+rVV10_at_400_C": {"equation": "MoO₂Cl₂ → MoOCl₂* + O*", "doubts": ["Some of these results are doubtful; see the notes after them."], "sort": "scission of its Mo–O bond", "lengths_at_its_top_Å": {"Mo–O, parting": 3.12}, "barrier_eV": {"r²SCAN+rVV10": 0.09, "rev-vdW-DF2": 0.11, "optB88-vdW": 0.07, "spread": "0.04 eV"}, "top_eV": {"r²SCAN+rVV10": -2.05, "rev-vdW-DF2": -1.59, "optB88-vdW": -1.82, "spread": "0.46 eV (22%)"}, "reaction_energy_eV": {"r²SCAN+rVV10": -2.68, "rev-vdW-DF2": -2.15, "optB88-vdW": -2.37, "spread": "0.53 eV (20%)"}, "vibrations": "estimated", "log10_prefactor_per_second_at_400_C": 13.2, "notes_on_the_results": {"doubts": ["The single point of the reaction's top lies 0.25 eV below the run that made its structure, so the two are probably in different electronic states."]}}, "log10_rate_of_the_fastest_reaction_per_site_per_second": {"r²SCAN+rVV10": [4.2, 3.8, 1.7], "rev-vdW-DF2": [3.9, 1.2, -1.6], "optB88-vdW": [4.1, 2.8, -0.2], "spread": [0.3, 2.6, 3.3]}, "other_reactions": [{"equation": "MoO₂Cl₂ → MoO₂Cl* + Cl*", "doubts": ["Some of these results are doubtful; see the notes after them."], "r²SCAN+rVV10": {"reaction_energy_eV": -1.71}, "notes_on_the_results": {"doubts": ["No barrier was found.", "At 400 °C its product mostly falls back.", "That nothing hinders its way from the gas is the learned potential's finding alone.", "Its product is a lower form that another search met, perhaps at another place, and no path to that form was searched."]}}, {"equation": "[O]* + MoO₂Cl₂ → Cl* + [O]MoO₂Cl*, where the inhibitor's group is in square brackets", "doubts": ["What leaves is a radical, with one unpaired electron.", "Some of these results are doubtful; see the notes after them."], "r²SCAN+rVV10": {"top_eV": -0.8, "reaction_energy_eV": -1.59}, "notes_on_the_results": {"doubts": ["At 400 °C its product mostly falls back.", "Its saddle wasn't followed down to the reactants and the products.", "The surface without what leaves was built afresh from the undisturbed layer, which gave a lower form than the search's own. No path to that form was searched."]}}, {"equation": "MoO₂Cl₂ → its products* (Mo–Cl parted)", "doubts": ["Some of these results are doubtful; see the notes after them."], "r²SCAN+rVV10": {"reaction_energy_eV": -1.71}, "notes_on_the_results": {"doubts": ["No barrier was found.", "At 400 °C its product mostly falls back.", "That nothing hinders its way from the gas is the learned potential's finding alone."]}}]}, "SiO₂": {"note": "These take the layer as given, though r²SCAN+rVV10 doesn't show it to stay at 250 or 400 or 550 °C.", "cell": "1.45 nm², with 126 atoms in the slab and its layer, 1×1 k-points and a cutoff of 540 eV", "whole_molecule": {"held_by": "bonding of its Mo to an inhibitor's O", "shortest_distances_Å": {"its Mo to an inhibitor's O": 2.25}, "height_of_its_Mo_above_the_undisturbed_layer's_highest_heavy_atom_Å": -0.2, "bader_charge_of_the_bound_molecule_e": -0.09, "binding_energy_eV": {"r²SCAN+rVV10": -0.81, "rev-vdW-DF2": -0.61, "optB88-vdW": -0.81, "HSE06-D3(BJ)": -0.8, "ωB97M-V": -0.81, "spread": "0.20 eV (25%)"}, "vibrations": "estimated", "desorption": {"log10_prefactor_per_second_at_400_C": 17.8, "log10_rate_constant_per_second": {"r²SCAN+rVV10": [10.2, 11.9, 13.0], "rev-vdW-DF2": [12.1, "at once", "at once"], "optB88-vdW": [10.2, 11.9, 13.0], "HSE06-D3(BJ)": [10.3, 12.0, 13.1], "ωB97M-V": [10.2, 11.9, 13.0], "spread": [1.9, null, null]}}}, "fastest_reaction_by_r²SCAN+rVV10_at_400_C": {"equation": "O–H* + MoO₂Cl₂ → O–MoO₂Cl* + HCl", "sort": "exchange of its Cl with the face's O–H", "lengths_at_its_top_Å": {"O–H, parting": 1.41, "H–Cl, forming": 1.42, "Mo–O, forming": 2.12}, "barrier_eV": {"r²SCAN+rVV10": 1.36, "rev-vdW-DF2": 1.4, "optB88-vdW": 1.4, "HSE06-D3(BJ)": 1.48, "ωB97M-V": 1.41, "spread": "0.12 eV (9%)"}, "top_eV": {"r²SCAN+rVV10": 0.55, "rev-vdW-DF2": 0.79, "optB88-vdW": 0.59, "HSE06-D3(BJ)": 0.68, "ωB97M-V": 0.6, "spread": "0.24 eV (44%)"}, "reaction_energy_with_the_by_product_in_the_gas_eV": {"r²SCAN+rVV10": 0.34, "rev-vdW-DF2": 0.49, "optB88-vdW": 0.33, "HSE06-D3(BJ)": 0.33, "ωB97M-V": 0.26, "spread": "0.23 eV (68%)"}, "desorption_barrier_of_the_by_product_eV": {"r²SCAN+rVV10": 0.39, "rev-vdW-DF2": 0.35, "optB88-vdW": 0.44, "HSE06-D3(BJ)": 0.35, "ωB97M-V": 0.35, "spread": "0.09 eV (23%)"}, "vibrations": "calculated and estimated", "log10_prefactor_per_second_at_400_C": 13.2}, "log10_rate_of_the_fastest_reaction_per_site_per_second": {"r²SCAN+rVV10": [-5.9, -4.8, -4.0], "rev-vdW-DF2": [-8.2, -6.5, -5.4], "optB88-vdW": [-6.3, -5.1, -4.3], "HSE06-D3(BJ)": [-7.1, -5.7, -4.8], "ωB97M-V": [-6.4, -5.1, -4.3], "spread": [2.3, 1.7, 1.4]}, "other_reactions": [{"equation": "[C₂H₃O₂]* + MoO₂Cl₂ → Cl* + [C₂H₃O₂]MoO₂Cl, where the inhibitor's group is in square brackets", "doubts": ["Some of these results are doubtful; see the notes after them."], "r²SCAN+rVV10": {"top_eV": 0.71, "reaction_energy_with_the_by_product_in_the_gas_eV": 0.3}, "notes_on_the_results": {"doubts": ["Its saddle wasn't followed down to the reactants and the products.", "Its saddle is so flat that the precursor's and the reacting atoms' vibrations show no unstable mode, so it may be only a shoulder.", "At its path's end the by-product is still bonded to a five-fold atom, so that is only an intermediate, and a higher saddle may follow.", "Other bonds changed too, or an inhibitor was pushed up, and the energies include that."]}}]}}, "precursor_on_a_layer_with_one_molecule_missing": {"Mo(110)": {"note": "These take the layer as given, though r²SCAN+rVV10 doesn't show it to stay at 250 or 400 or 550 °C.", "cell": "1.54 nm², with 123 atoms in the slab and its layer, 2×2 k-points and a cutoff of 540 eV", "not_searched": ["No further reaction was searched, since in the learned potential the precursor reacts freely with the face itself."], "whole_molecule": {"held_by": "bonding of its Mo to the face's Mo, bonding of its O to the face's Mo and bonding of its Cl to the face's Mo", "shortest_distances_Å": {"its O to the face's Mo": 2.14, "its Mo to the face's Mo": 2.8}, "height_of_its_Mo_above_the_undisturbed_layer's_highest_heavy_atom_Å": -0.6, "bader_charge_of_the_bound_molecule_e": -1.23, "binding_energy_eV": {"r²SCAN+rVV10": -2.67, "rev-vdW-DF2": -2.25, "optB88-vdW": -2.3, "spread": "0.42 eV (16%)"}, "vibrations": "estimated", "desorption": {"log10_prefactor_per_second_at_400_C": 18.2, "log10_rate_constant_per_second": {"r²SCAN+rVV10": [-6.5, -1.0, 2.5], "rev-vdW-DF2": [-2.5, 2.2, 5.1], "optB88-vdW": [-2.9, 1.8, 4.8], "spread": [4.0, 3.2, 2.6]}}}, "fastest_reaction_by_r²SCAN+rVV10_at_400_C": {"equation": "MoO₂Cl₂ → its products* (Mo–O parted)", "doubts": ["Some of these results are doubtful; see the notes after them."], "sort": "the reaction of a pose as DFT relaxed it", "reaction_energy_eV": {"r²SCAN+rVV10": -3.03, "rev-vdW-DF2": -2.57, "optB88-vdW": -2.63, "spread": "0.46 eV (15%)"}, "vibrations": "estimated", "notes_on_the_results": {"doubts": ["No barrier was found on the path to its product, so its rate is an upper limit.", "That nothing hinders its way from the gas is the learned potential's finding alone."]}}, "log10_rate_of_the_fastest_reaction_per_site_per_second": {"r²SCAN+rVV10": [4.2, 4.2, 3.6], "rev-vdW-DF2": [4.2, 4.0, 2.6], "optB88-vdW": [4.2, 4.1, 3.0], "spread": [0.0, 0.2, 1.0]}, "other_reactions": [{"equation": "MoO₂Cl₂ → MoO₂Cl* + Cl*", "r²SCAN+rVV10": {"top_eV": -2.52, "reaction_energy_eV": -3.21}}]}, "SiO₂": {"note": "These take the layer as given, though r²SCAN+rVV10 doesn't show it to stay at 250 or 400 or 550 °C.", "cell": "1.45 nm², with 121 atoms in the slab and its layer, 1×1 k-points and a cutoff of 540 eV", "whole_molecule": {"held_by": "bonding of its Mo to the face's O", "shortest_distances_Å": {"its Mo to the face's O": 2.43}, "height_of_its_Mo_above_the_undisturbed_layer's_highest_heavy_atom_Å": -1.4, "bader_charge_of_the_bound_molecule_e": -0.03, "binding_energy_eV": {"r²SCAN+rVV10": -0.84, "rev-vdW-DF2": -0.63, "optB88-vdW": -0.84, "HSE06-D3(BJ)": -0.86, "ωB97M-V": -0.86, "spread": "0.23 eV (27%)"}, "vibrations": "estimated", "desorption": {"log10_prefactor_per_second_at_400_C": 17.6, "log10_rate_constant_per_second": {"r²SCAN+rVV10": [9.6, 11.4, 12.5], "rev-vdW-DF2": [11.6, 12.9, "at once"], "optB88-vdW": [9.6, 11.4, 12.5], "HSE06-D3(BJ)": [9.3, 11.2, 12.3], "ωB97M-V": [9.3, 11.2, 12.3], "spread": [2.3, 1.7, null]}}}, "log10_rate_of_the_fastest_reaction_per_site_per_second": {"r²SCAN+rVV10": [0.7, 0.4, 0.3], "rev-vdW-DF2": [-1.2, -1.1, -0.9], "optB88-vdW": [0.5, 0.3, 0.2], "HSE06-D3(BJ)": [0.3, 0.1, 0.0], "ωB97M-V": [-0.2, -0.3, -0.3], "spread": [1.9, 1.5, 1.2]}, "other_reactions": [{"equation": "[C₂H₃O₂]* + MoO₂Cl₂ → Cl* + [C₂H₃O₂]MoO₂Cl, where the inhibitor's group is in square brackets", "r²SCAN+rVV10": {"top_eV": 0.69, "reaction_energy_with_the_by_product_in_the_gas_eV": 0.26}}]}}}